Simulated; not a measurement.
{"formula": "Tl5PS4Cl2", "space_group": "Amm2", "property": "effective masses", "method": {"name": "r²SCAN+rVV10 without spin–orbit coupling or phonons, as the bare bands' conductivity masses, averaged over each edge's carriers at 300 K", "program": "The DFT code and BoltzTraP2 26.3.1", "known_error": "In our tests against HSE06 with spin–orbit coupling, r²SCAN's mean masses were 8% off for the electrons of 12 semiconductors and 13% off for the holes of nine, which were mostly too light."}, "notes": ["A carrier's mass is the harmonic mean over directions.", "The distance to the next band is the least at one k-point, among the states within 0.1 eV of the edge.", "Spin–orbit coupling on its heavy atoms can change the masses markedly.", "Coordinates of k are in the reciprocal axes of the conventional cell.", "The remaining notes are on the crystal's structure and ground state.", "Without spin–orbit coupling, the gap in r²SCAN+rVV10 of a halide of Tl or Pb is typically about 10% too narrow.", "With spin–orbit coupling a gap in r²SCAN+rVV10 is usually too narrow, so it needn't be nearer the real one than the gap without."], "caution": "The crystal's structure or ground state is in some doubt; see the notes after the results.", "values": {"electron_mass_mₑ": 0.44, "electron_masses_by_direction_mₑ": {"along b": 0.33, "along a": 0.43, "along c": 0.76}, "electron_density_of_states_mass_mₑ": 0.45, "effective_density_of_conduction_states_at_300_K_per_cm3": 7.6e+18, "conduction_bottom_at": "zone-boundary point k = (0.5, 1, 0)", "distance_to_the_next_conduction_band_eV": 0.83, "hole_mass_mₑ": 0.74, "hole_masses_by_direction_mₑ": {"along a": 0.47, "along c": 0.84, "along b": 1.3}, "hole_density_of_states_mass_mₑ": 0.8, "effective_density_of_valence_states_at_300_K_per_cm3": 1.8e+19, "valence_top_at": "zone-boundary point k = (0, 1, 0)", "distance_to_the_next_valence_band_eV": 0.33}, "structure": {"cell": {"a": 9.328, "b": 9.529, "c": 7.676}, "sites": [["Tl", "2a", 0, 0, 0], ["Tl", "8f", 0.2597, 0.1831, 0.4262], ["P", "2b", 0.5, 0, -0.0203], ["S", "4c", 0.3183, 0, 0.8293], ["S", "4e", 0.5, 0.1771, 0.1324], ["Cl", "4d", 0, 0.2947, 0.1943]], "relaxed_in": "r²SCAN+rVV10", "starting_structure": "a calculated one from the Alexandria database"}, "ground_state": {"method": "r²SCAN+rVV10", "program": "dft", "energy_above_hull_meV_per_atom": 44, "magnetic_order": "none"}, "notes_on_the_results": {"notes": ["The remaining notes are on the crystal's structure and ground state.", "The crystal's relaxation moved far from the starting structure."]}, "run_times": {"this_property": ["r²SCAN+rVV10 single point with band energies, 6 runs (12 atoms, 32 k-points): from 8 s (bands at 32 k-points) to 41 s (bands at 320 k-points) on 16 vCPUs (Intel Xeon), summing to 2.4 min.", "BoltzTraP2, band interpolation and Boltzmann transport (12 atoms, 4 bands, 615 irreducible k-points): 9 s on 4 vCPUs (AMD EPYC).", "Together these used 39 vCPU-minutes."]}}